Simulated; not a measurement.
{"formula": "Ca2NbIr4Ge3", "space_group": "P-4m2", "property": "optical response and colour of a metal", "method": {"name": "r²SCAN", "program": "dft", "known_error": "In our tests on 21 metals, its reflectance near 633 nm missed the measured one by 4 percentage points in the median, but by 19 to 28 in copper, TiN and AuAl₂, and in an earlier test by 38 in VN."}, "notes": ["The spectrum is that of independent particles, without local fields or spin–orbit coupling. The free electrons' damping isn't calculated, but taken as 0.1 eV. The transitions between bands are smeared by 0.1 eV, and their lifetimes, which would smooth peaks and dips, are left out.", "A reflectance is a flat surface's at normal incidence, and the colour is that of its mirror reflection in daylight. They and ε are means over polarisations. The film is free-standing and has that mean ε, and the sunlight is AM1.5G. The sphere is far smaller than the wavelength, and a value for a range is a mean over photon energy. The dip is the lowest clear local minimum from 390 to 750 nm, and its place is only rough.", "The lowest plasmon is taken as the first energy at which ε₁ rises through zero with an ε₂ under 2, or under 5 if that zero is sharp. The strongest peak of energy loss can lie far higher. Over 8 eV ε₁ often grazes zero, so the plasmon can be many eV wide, and another zero could have counted. Its energy hasn't been tested against measurement."], "values": {"unscreened_plasma_energy_of_free_electrons_eV": 2.7, "least_unscreened_plasma_energy_over_polarisations_eV": 1.44, "polarisation_of_plasmon_and_onset": "across c", "lowest_plasmon_eV": 16.01, "interband_onset_eV": null, "reflectance_percent": {"450 nm": 46, "550 nm": 47, "633 nm": 51, "650 nm": 53}, "permittivity_at_633_nm": {"ε1": 0.87, "ε2": 18}, "dip_in_reflectance": {"wavelength_nm": 500, "reflectance_percent": 42}, "interband_ε2": {"0.5 eV": 27, "0.75 eV": 31, "1 eV": 17, "1.25 eV": 19, "1.5 eV": 20, "2 eV": 17, "3 eV": 16, "5 eV": 8.9}, "colour_CIELAB": {"L*": 74, "a*": 5, "b*": 2, "C*": 5}, "sunlight_absorbed_by_an_opaque_piece_percent": 50, "daylight_through_a_10_nm_film_percent": 30, "width_of_hyperbolic_range_eV": 0.0, "absorption_of_a_small_sphere_in_water_um2_per_um3": {"400 to 700 nm": 13, "700 to 1350 nm": 4.8}, "mean_interband_ε2_from_800_to_2500_nm": 23}, "structure": {"cell": {"a": 4.14, "c": 10.704}, "sites": [["Ca", "2g", 0, 0.5, 0.2633], ["Nb", "1a", 0, 0, 0], ["Ir", "1c", 0.5, 0.5, 0.5], ["Ir", "1d", 0, 0, 0.5], ["Ir", "2g", 0, 0.5, 0.8602], ["Ge", "1b", 0.5, 0.5, 0], ["Ge", "2g", 0, 0.5, 0.6266]], "relaxed_in": "r²SCAN", "starting_structure": "a calculated one from the Alexandria database"}, "ground_state": {"method": "r²SCAN", "program": "dft", "energy_above_hull_meV_per_atom": 42, "magnetic_order": "none"}, "notes_on_the_results": {"notes": ["The free electrons' plasma energy is 2.70 eV (3.2 across c and 1.4 along c). The plasmon is given for light polarised across c, where the crystal conducts best. That polarisation's ε₁ first rises through zero at 0.96 eV, but with an ε₂ of 16 that is too damped to count as a plasmon. The lowest zero that is sharp, or has little loss, is the plasmon at 16.01 eV. By axis, the lowest plasmons are: none under 8 eV (a zero at 0.96 eV is too damped) across c and 7.62 eV (a zero at 0.10 eV is too damped) along c.", "Up to 8 eV, the mean ε₂ of the transitions between bands has a local peak of 30 at 1.7 eV. For light polarised across c, the ε₂ of the transitions between bands is already over 1 at 0.3 eV, the lowest energy that is looked at, so no onset is given. A clear window, in which it stays under 1 just above the plasmon, is looked for only where the plasmon lies under 5 eV.", "At 633 nm, by axis, ε is 5.8 + 16i across c and −9.0 + 22i along c. Depending on the polarisation, it reflects 45% across c and 64% along c, a contrast of 19 points.", "Between 0.5 and 5 eV, a small sphere of it in water absorbs with its most prominent peak at 2.36 eV, where its cross-section for each volume is 15 μm² per μm³ and ε is −0.07 + 11i for the polarisation that absorbs most. By 5 eV that cross-section has risen further, to 53. The sphere's plasmon needs ε₁ near −3.5 and a small ε₂.", "From 0.3 eV, the lowest energy that is looked at, to 0.95 eV, ε₁ is negative for one polarisation and positive for another, and that is the widest of several such stretches. But to count as hyperbolic it has to be larger in size than ε₂ in both, and no such range is 0.05 eV wide. Within that stretch it comes nearest at 0.43 eV, where ε is −33 + 41i across c and 25 + 30i along c."]}, "run_times": {"this_property": ["r²SCAN single point with independent-particle optics (10 atoms, 324 k-points, 162-point k-mesh for the optics, 163 bands, k·p interpolation between the k-points): 2.1 min on 4 vCPUs (AMD EPYC)."]}}